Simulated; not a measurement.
{"formula": "Bi2MgNiO6", "space_group": "P2_1/c", "property": "lattice thermal conductivity", "of": {"temperature_K": 300}, "method": {"name": "harmonic phonons by finite displacements in r²SCAN+U", "program": "Our DFT code for the forces and phonopy 4.13 for the interpolation, with our own scripts for the force constants and sums", "known_error": "In our tests of r²SCAN, 11 of 136 crystals with a measured structure had an imaginary mode, and in 7 crystals whose lowest mode was at 20i to 73i cm⁻¹, VASP's lay within 9 cm⁻¹ of it."}, "notes": ["The electrons are smeared by 0.15 eV, which weakens any anomaly that comes from the Fermi surface.", "r²SCAN can invent an imaginary mode in a magnetic metal: in our test it gave a stable ferromagnet (hcp Co) a large one, in two programs.", "The k-points can move a metal's low modes far: in our tests a denser mesh raised one by half in one metal, and made a large imaginary one real in another.", "The vibrations are calculated without spin–orbit coupling, which can shift them with such heavy atoms.", "The remaining notes are on the crystal's structure and ground state.", "r²SCAN+U can choose the wrong magnetic order, or give one to a crystal that really has none."], "caution": "Some of these results are doubtful; see the notes after them.", "structure": {"cell": {"a": 5.342, "b": 5.672, "c": 9.393, "beta": 124.1}, "sites": [["Bi", "4e", 0.2202, 0.0576, 0.7353], ["Mg", "2a", 0, 0, 0], ["Ni", "2d", 0.5, 0, 0.5], ["O", "4e", 0.1272, 0.1797, 0.4527], ["O", "4e", 0.2372, 0.6944, 0.4229], ["O", "4e", 0.3844, 0.061, 0.2537]], "relaxed_in": "r²SCAN+U (U = 2.4 eV on Ni)", "starting_structure": "a calculated one from the Alexandria database"}, "values": {"conductivity_W_per_m_K": null}, "ground_state": {"method": "r²SCAN+U", "program": "our DFT code", "energy_above_hull_meV_per_atom": 78, "magnetic_order": "antiferromagnetic"}, "notes_on_the_results": {"notes": ["No conductivity was calculated, since the Boltzmann equation needs every phonon to be real.", "The imaginary modes weren't calculated again with more k-points, although too few can make one where the bands are steep.", "There are imaginary modes at 4 of the 8 wavevectors that were calculated. The lowest calculated mode is 283i cm⁻¹ at Γ. It has 97% of its kinetic energy on O. O moves furthest. So the crystal, as calculated, would distort at 0 K.", "The remaining notes are on the crystal's structure and ground state.", "The crystal comes out as a metal with its U, which suits insulators: a U favours moments, and an order of charges or orbitals that would open a gap can be missed."]}, "run_times": {"this_property": ["Our DFT code, r²SCAN+U single point, 145 runs (spin-polarised): from 39 s (20 atoms, 192 k-points) to 4.4 min (40 atoms, 96 k-points) on 16 vCPUs, summing to 6.2 h.", "phonopy, phonon spectrum and thermal properties from given force constants (20 atoms): 2 s on 4 vCPUs (Intel Xeon).", "phonopy, phonon density of states from given force constants (20 atoms): 2 s on 4 vCPUs (Intel Xeon).", "Together these used 100 vCPU-hours."]}}